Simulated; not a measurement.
{"material": "amorphous WO₃", "defect": "interstitial H", "method": "These results are calculated by density functional theory, in the hybrid HSE06 unless a key names another functional. The film is modelled by 6 periodic cells, with no surface, which were chosen from 7 for a low energy and a wide gap. First the learned potential PET-MAD-S 1.6 quenched them from the melt at about 70 K/ps, with springs to keep hot anions from pairing. r²SCAN then aged each by keeping whichever of over 100 local disturbances lowered it, and r²SCAN+rVV10 relaxed it to zero stress. Plain r²SCAN then relaxed its atoms once more. Each site is a random hollow of a cell. The film only relaxes about the defect, and isn't melted or annealed with it, so an impurity that was there during growth may be bonded otherwise. The search can move the defect by a bond or more, and to another place at each charge. Our plane-wave PAW DFT code relaxed each charge at fixed volume and spin, first in r²SCAN (500 eV) from distorted starts and from the neighbouring charges' structures, and then in HSE06 (450 eV) from the best of those, at Γ. Spin–orbit coupling and zero-point motion are left out. Charged cells have Kumagai and Oba's correction, and vertical levels that of Gake et al., both in our own code, with the film's dielectric constants from perturbation theory in r²SCAN, at Γ in one to three of its cells. A carrier that is trapped away from the defect gets a point charge of its own, even in a neutral cell. Where such a neutral has one pair and no spin, the defect's point charge is shifted by the dipole of the ions' moves. With a distant carrier the correction is rough, and can be off by more than the error stated below.", "known_error": "In our tests, mostly on vacancies, H and main-group guests in oxides and nitrides, a site's thermodynamic level in HSE06 moved by 0.05 eV in VASP at the same structures (root mean square), by 0.2 in a cell four times as large, and by 0.2 with 60% more starts, which moved a mean of six sites by 0.1. Most hardly moved, and a few by 1 eV or more. Those starts moved HSE06's vertical levels by 0.4 eV, and formation energies in both HSE06 and r²SCAN by 0.2, apart from two sites in Si₃N₄. Where we compared them, HSE06's gaps of such cells lay from about 1.5 eV under measured ones (SiO₂ and AlN) to about 1 over (Nb₂O₅), so whether a level near an edge is in a real film's gap isn't settled.", "check_against_measurements": "In HSE06, eleven vertical levels in amorphous oxides were 0.9 eV from measured absorption, photoemission and detrapping energies (root mean square), which misses our bar of 0.6, though an absorption also has the attraction that these leave out. The error in a change was 1.2 eV, against 2.1 for predicting none. HSE06's thermodynamic levels in two silicate glasses failed against redox potentials in melts: under 80% of pairs were in order, and changes were worse than predicting none. A melt compensates each charge and these cells don't, and the errors follow the defect's charge, by about 1 eV for each unit.", "definitions": "A level is the Fermi level at which two relaxed charges are equal in energy, whatever barrier lies between them. A vertical level keeps the atoms of its first charge, and has no attraction between electron and hole. Each method's edges are its own highest filled and lowest empty levels of the same cell with nothing added. They can be tail states, and they and the film's own traps can lie on the miscoordinated atoms that a fast quench leaves. U is the level at which a charge gains an electron less that at which it loses one. It is given only at sites where every carrier is on or beside the defect, so its mean needn't be the difference of the mean levels. A carrier counts as spread if under about half of it lies in a sphere of 15 atoms' volume. So small a cell can't hold a shallow, hydrogen-like state. A state with no unpaired electron is spin-restricted. Each method has its own state of each charge, which is the lowest that it found before any correction, except that one with a spread carrier has to be 0.7 eV lower to count, and one with a carrier trapped elsewhere 0.5 eV. Charges that weren't tried can be lower, as the film itself can trap further carriers. A bond is any contact within 0.45 Å of the covalent radii's sum that no third atom bridges at over 80°. But two cations, or two anions, that have two N or O neighbours in common count as bonded only if they share a filled orbital near the gap. Formation energies have the Fermi level at the method's own valence edge, and exchange atoms with H₂ molecules. They leave out what the glass itself gained, where undoing the defect shows a gain. An atom's spin or share is that in its Voronoi cell. Where a state lists contacts between the film's cations, two that have an N or O neighbour in common appear only if they share a filled orbital near the gap. A real bond can be missing from that list.", "charges_tried": ["+1", "0", "−1"], "site": "4 of 6", "place_angstrom": [8.41, 6.1, 11.68], "the_host_cells_atoms_by_number_of_bonds_in_r2scan": {"O": {"1": 19, "2": 57, "3": 5}, "W": {"4": 2, "5": 10, "6": 15}}, "structure_before_relaxing_made_from_the_r2scan_host": {"lattice_angstrom": [[11.431, 1.325, -2.055], [1.124, 13.928, 0.415], [-1.978, 0.511, 13.514]], "positions_angstrom": {"O1": [3.2, 6.25, 3.5], "O2": [7.05, 8.84, 0.23], "O3": [9.49, 2.51, 4.41], "O4": [0.54, 2.2, 6.27], "O5": [6.34, 2.39, -1.17], "O6": [10.69, 13.88, 4.27], "O7": [8.64, 14.05, 0.04], "O8": [5.62, 5.25, 11.25], "O9": [0.98, 9.41, 4.62], "O10": [8.27, 1.35, 2.01], "O11": [3.56, 6.27, 8.43], "O12": [8.55, 11.13, 5.32], "O13": [7.26, 13.14, 9.06], "O14": [10.4, 10.38, 7.37], "O15": [6.37, 2.67, 10.23], "O16": [5.33, 1.61, 7.97], "O17": [4.33, 9.61, 0.04], "O18": [4.48, 1.86, 2.09], "O19": [3.82, 9.11, 11.07], "O20": [3.67, 11.25, 3.36], "O21": [5.76, 5.22, 2.84], "O22": [-1.03, 11.6, 11.12], "O23": [11.24, 13.14, 6.63], "O24": [1.69, 2.3, 2.77], "O25": [0.17, 7.89, 0.88], "O26": [0.58, 6.69, 4.61], "O27": [1.44, 10.35, 10.63], "O28": [2.45, 7.39, 6.14], "O29": [1.41, 13.64, 7.34], "O30": [6.01, 12.01, 4.44], "O31": [4.66, 12.46, 0.79], "O32": [6.53, 11.62, 7.15], "O33": [4.87, 10.56, 9.06], "O34": [4.22, 13.76, 3.25], "O35": [3.7, 3.9, 9.62], "O36": [6.01, 10.63, 2.2], "O37": [5.68, 4.47, 7.84], "O38": [2.9, 1.15, 5.2], "O39": [2.17, 9.23, 2.4], "O40": [11.5, 11.4, 4.9], "O41": [1.48, 4.35, 5.12], "O42": [3.83, 5.21, 6.0], "O43": [-1.5, 8.32, 5.34], "O44": [10.07, 16.51, 0.05], "O45": [10.23, 1.67, 7.07], "O46": [4.93, 12.65, 12.96], "O47": [3.14, -0.08, 7.71], "O48": [6.78, 2.59, 3.75], "O49": [1.82, 11.63, 5.4], "O50": [3.94, 4.29, 1.57], "O51": [3.28, 2.9, 7.21], "O52": [2.55, 8.77, 8.72], "O53": [7.66, 11.94, 13.48], "O54": [3.45, 11.89, 10.87], "O55": [3.1, 14.53, 11.92], "O56": [1.32, 12.4, 12.23], "O57": [5.68, 14.54, 10.8], "O58": [2.41, 15.31, 9.29], "O59": [2.36, 11.25, 8.11], "O60": [0.99, 11.76, 2.71], "O61": [1.59, 10.38, 0.25], "O62": [7.95, 1.19, 8.62], "O63": [6.45, 11.77, 10.97], "O64": [7.92, 1.33, 5.91], "O65": [0.25, 7.52, 7.42], "O66": [6.55, 3.11, 1.23], "O67": [6.94, -0.07, 11.0], "O68": [8.9, 12.85, 7.01], "O69": [6.73, 13.31, 2.24], "O70": [5.19, 7.74, 2.18], "O71": [1.44, 5.14, 7.63], "O72": [2.03, 8.49, -1.16], "O73": [3.29, 6.58, 13.56], "O74": [4.15, 3.15, 4.1], "O75": [2.82, 6.93, 0.98], "O76": [1.2, 6.7, 9.9], "O77": [-1.05, 4.84, 6.06], "O78": [6.34, 14.09, 6.29], "O79": [-0.59, 3.18, 8.2], "O80": [7.76, 10.2, 9.12], "O81": [8.13, 13.72, 4.56], "W82": [-0.1, 1.39, 7.91], "W83": [6.54, 11.37, 9.06], "W84": [9.46, 15.22, 4.28], "W85": [5.48, 3.41, 2.76], "W86": [1.13, 11.89, 7.05], "W87": [3.16, 12.92, 12.4], "W88": [1.75, 8.44, 0.72], "W89": [5.01, 3.72, 10.87], "W90": [3.12, 1.65, 3.37], "W91": [6.05, 0.86, 9.54], "W92": [7.59, 1.82, 0.3], "W93": [2.4, 5.95, 5.01], "W94": [10.13, 11.55, 6.18], "W95": [0.28, 10.89, 12.04], "W96": [0.15, 8.14, 5.63], "W97": [5.65, 9.17, 1.14], "W98": [1.84, 7.11, 8.4], "W99": [6.77, 12.91, 12.43], "W100": [3.19, 10.18, 9.94], "W101": [3.9, 1.12, 6.79], "W102": [1.99, 10.71, 3.57], "W103": [5.31, 12.41, 2.5], "W104": [9.91, 14.45, 7.63], "W105": [0.3, 4.03, 6.68], "W106": [4.0, 4.58, 7.75], "W107": [4.41, 6.02, 1.5], "W108": [7.2, 12.54, 5.62], "H109": [8.41, 6.1, 11.68]}}, "gap_in_hse06_ev": 3.85, "gap_in_r2scan_ev": 2.79, "levels": [{"charges": "+1/0", "above_valence_edge_in_hse06_ev": 3.43, "below_conduction_edge_in_hse06_ev": 0.42, "above_valence_edge_in_r2scan_ev": 2.63, "notes_on_hse06": ["Here a carrier lies mainly on the film's atoms beyond the defect's first neighbours at charge 0, in a trap that the film has anyway or that the defect made."]}, {"charges": "0/−1", "above_valence_edge_in_hse06_ev": 3.5, "below_conduction_edge_in_hse06_ev": 0.35, "above_valence_edge_in_r2scan_ev": 2.88, "notes_on_hse06": ["Here a carrier lies mainly on the film's atoms beyond the defect's first neighbours at charge 0 and −1, in a trap that the film has anyway or that the defect made."]}], "gained_by_the_glass_itself_in_hse06_ev": 0.05, "states_in_hse06": [{"charge": "+1", "unpaired_electrons": 0, "carriers": "on or beside the defect", "lowest_of_the_charges_tried_at_fermi_levels": "below 3.43 eV", "formation_energy_in_hse06_ev": -4.01, "formation_energy_in_r2scan_ev": -3.09, "correction_included_in_hse06_ev": 0.09, "bonds_of_the_added_H": "O at 0.96 Å", "other_minima": [{"uncorrected_energy_over_this_in_hse06_ev": 0.25, "unpaired_electrons": 0}], "unpaired_electrons_tried_in_either_method": [0], "starts": {"HSE06": 3, "r²SCAN": 29}, "largest_force_ev_per_angstrom": 0.02, "relaxed_positions_of_atoms_that_moved_over_0.15_angstrom": {"O1": [3.05, 6.28, 3.49], "O2": [7.92, 8.54, 1.21], "O5": [6.39, 2.54, -1.21], "O8": [5.77, 5.31, 11.15], "O10": [8.1, 1.38, 2.03], "O11": [3.39, 6.18, 8.32], "O12": [8.59, 11.07, 5.49], "O14": [10.51, 10.57, 7.57], "O17": [5.73, 9.74, -0.03], "O18": [4.34, 1.76, 2.11], "O19": [3.78, 8.8, 10.92], "O20": [3.69, 10.98, 3.44], "O21": [5.47, 5.11, 2.85], "O22": [-0.72, 11.85, 11.0], "O24": [1.56, 2.0, 2.83], "O25": [0.05, 7.54, 0.78], "O26": [0.41, 6.74, 4.61], "O27": [1.44, 10.18, 10.47], "O28": [2.3, 7.39, 6.1], "O30": [6.01, 11.94, 4.66], "O31": [4.77, 12.02, 1.03], "O32": [6.61, 11.61, 7.31], "O34": [4.25, 13.56, 3.35], "O35": [3.88, 3.94, 9.53], "O36": [6.29, 10.45, 2.61], "O37": [5.7, 4.6, 7.6], "O38": [2.88, 1.0, 5.26], "O39": [1.91, 9.32, 2.19], "O41": [1.3, 4.37, 4.99], "O42": [3.66, 5.19, 5.91], "O43": [-1.59, 8.45, 5.31], "O44": [10.01, 16.65, 0.21], "O50": [3.62, 4.25, 1.6], "O52": [2.53, 8.7, 8.59], "O53": [7.79, 12.1, 13.53], "O54": [3.45, 11.53, 11.01], "O55": [2.74, 13.89, 12.16], "O56": [1.44, 11.5, 12.71], "O60": [1.16, 11.93, 2.69], "O61": [0.97, 9.97, -0.21], "O65": [0.11, 7.64, 7.39], "O66": [6.33, 3.06, 1.24], "O69": [6.74, 13.16, 2.36], "O71": [1.14, 5.24, 7.45], "O72": [2.34, 8.26, -1.09], "O73": [3.09, 6.41, 13.57], "O74": [3.98, 3.01, 4.1], "O77": [-1.3, 4.69, 5.87], "O79": [-0.69, 3.18, 8.08], "O80": [7.81, 10.2, 9.27], "W85": [5.34, 3.28, 2.82], "W87": [3.28, 12.38, 12.64], "W88": [1.5, 8.37, 0.65], "W90": [3.02, 1.44, 3.41], "W93": [2.23, 5.96, 4.97], "W95": [0.24, 10.58, 11.84], "W97": [6.34, 9.05, 1.45], "W98": [1.7, 7.08, 8.28], "W99": [6.88, 13.02, 12.47], "W100": [3.24, 9.97, 9.86], "W103": [5.4, 12.2, 2.72], "W105": [0.1, 4.04, 6.53], "W108": [7.25, 12.52, 5.76], "H109": [1.32, 4.32, 14.32]}}, {"charge": "0", "unpaired_electrons": 1, "carriers": "some trapped elsewhere in the film", "lowest_of_the_charges_tried_at_fermi_levels": "above 3.43 eV and below 3.50 eV", "formation_energy_in_hse06_ev": -0.58, "formation_energy_in_r2scan_ev": -0.45, "correction_included_in_hse06_ev": 0.03, "bonds_of_the_added_H": "O at 0.96 Å", "atoms_with_most_spin": [{"atom": "W101", "spin": 0.47, "from_the_added_atom_angstrom": 6.7, "bonds": "O at 1.68, O at 1.89, O at 1.93, O at 1.95, O at 1.97 Å"}, {"atom": "W108", "spin": 0.12, "from_the_added_atom_angstrom": 7.5, "bonds": "O at 1.78, O at 1.81, O at 1.83, O at 1.90, O at 2.06, O at 2.20 Å"}], "other_minima": [{"uncorrected_energy_over_this_in_hse06_ev": 0.15, "unpaired_electrons": 1}], "unpaired_electrons_tried_in_either_method": [1], "starts": {"HSE06": 3, "r²SCAN": 35}, "largest_force_ev_per_angstrom": 0.012, "relaxed_positions_of_atoms_that_moved_over_0.15_angstrom": {"O1": [2.96, 6.3, 3.46], "O2": [7.9, 8.4, 1.22], "O5": [6.35, 2.58, -1.22], "O6": [10.71, 13.95, 4.12], "O7": [8.56, 14.18, 0.04], "O8": [5.81, 5.34, 11.16], "O9": [0.87, 9.46, 4.52], "O10": [8.06, 1.4, 2.03], "O11": [3.34, 6.15, 8.28], "O12": [8.67, 11.05, 5.56], "O14": [10.54, 10.72, 7.75], "O17": [5.77, 9.68, -0.07], "O18": [4.34, 1.73, 2.13], "O19": [3.85, 8.77, 10.88], "O20": [3.68, 10.91, 3.46], "O21": [5.38, 5.09, 2.83], "O22": [-0.65, 11.91, 10.98], "O23": [11.23, 13.26, 6.48], "O24": [1.49, 1.85, 2.83], "O25": [-0.02, 7.55, 0.77], "O26": [0.34, 6.77, 4.64], "O27": [1.48, 10.14, 10.4], "O28": [2.24, 7.42, 6.08], "O30": [6.07, 11.85, 4.63], "O31": [4.76, 11.91, 1.06], "O32": [6.67, 11.59, 7.32], "O34": [4.31, 13.5, 3.35], "O35": [3.93, 3.97, 9.51], "O36": [6.3, 10.34, 2.6], "O37": [5.69, 4.55, 7.48], "O38": [2.82, 0.98, 5.23], "O39": [1.84, 9.36, 2.13], "O41": [1.22, 4.39, 4.96], "O42": [3.6, 5.21, 5.87], "O43": [-1.62, 8.51, 5.33], "O44": [9.96, 16.67, 0.21], "O48": [6.6, 2.58, 3.8], "O50": [3.51, 4.23, 1.59], "O52": [2.58, 8.71, 8.55], "O53": [7.7, 12.13, 13.57], "O54": [3.45, 11.47, 11.02], "O55": [2.57, 13.78, 12.2], "O56": [1.42, 11.32, 12.68], "O58": [2.4, 15.48, 9.18], "O60": [1.2, 11.97, 2.69], "O61": [0.89, 9.92, -0.34], "O65": [0.09, 7.71, 7.42], "O66": [6.28, 3.08, 1.24], "O69": [6.77, 13.07, 2.33], "O70": [5.2, 7.62, 2.03], "O71": [1.05, 5.29, 7.4], "O72": [2.29, 8.19, -1.15], "O73": [2.98, 6.36, 13.53], "O74": [3.91, 3.01, 4.08], "O76": [1.1, 6.75, 9.78], "O77": [-1.39, 4.7, 5.85], "O79": [-0.73, 3.2, 8.06], "O80": [7.87, 10.23, 9.32], "W83": [6.65, 11.36, 9.21], "W85": [5.28, 3.26, 2.84], "W87": [3.2, 12.3, 12.69], "W88": [1.42, 8.39, 0.6], "W89": [5.14, 3.83, 10.83], "W90": [2.99, 1.39, 3.44], "W92": [7.46, 1.93, 0.33], "W93": [2.16, 5.97, 4.96], "W94": [10.2, 11.61, 6.32], "W95": [0.22, 10.47, 11.71], "W96": [0.02, 8.27, 5.61], "W97": [6.33, 8.97, 1.43], "W98": [1.72, 7.11, 8.26], "W100": [3.31, 9.97, 9.85], "W103": [5.44, 12.14, 2.76], "W105": [0.02, 4.07, 6.51], "W106": [4.01, 4.54, 7.58], "W107": [4.22, 6.07, 1.51], "W108": [7.26, 12.53, 5.78], "H109": [1.23, 4.29, 14.3]}}, {"charge": "−1", "unpaired_electrons": 2, "carriers": "some trapped elsewhere in the film", "lowest_of_the_charges_tried_at_fermi_levels": "above 3.50 eV", "formation_energy_in_hse06_ev": 2.93, "formation_energy_in_r2scan_ev": 2.42, "correction_included_in_hse06_ev": -0.02, "bonds_of_the_added_H": "O at 0.96 Å", "atoms_with_most_spin": [{"atom": "W100", "spin": 0.48, "from_the_added_atom_angstrom": 7.4, "bonds": "O at 1.67, O at 1.94, O at 1.94, O at 1.97, O at 2.02, O at 2.37 Å"}, {"atom": "W101", "spin": 0.47, "from_the_added_atom_angstrom": 6.8, "bonds": "O at 1.68, O at 1.89, O at 1.93, O at 1.94, O at 1.96 Å"}, {"atom": "W83", "spin": 0.15, "from_the_added_atom_angstrom": 8.9, "bonds": "O at 1.68, O at 1.83, O at 1.94, O at 1.94, O at 1.94 Å"}, {"atom": "W108", "spin": 0.14, "from_the_added_atom_angstrom": 7.5, "bonds": "O at 1.79, O at 1.83, O at 1.85, O at 1.87, O at 2.04, O at 2.18 Å"}], "other_minima": [{"uncorrected_energy_over_this_in_hse06_ev": 0.11, "unpaired_electrons": 2}, {"uncorrected_energy_over_this_in_hse06_ev": 0.33, "unpaired_electrons": 0}, {"uncorrected_energy_over_this_in_hse06_ev": 0.39, "unpaired_electrons": 0}], "unpaired_electrons_tried_in_either_method": [0, 2], "starts": {"HSE06": 6, "r²SCAN": 31}, "largest_force_ev_per_angstrom": 0.038, "relaxed_positions_of_atoms_that_moved_over_0.15_angstrom": {"O1": [3.01, 6.26, 3.44], "O2": [7.92, 8.43, 1.19], "O5": [6.44, 2.63, -1.21], "O7": [8.64, 14.23, 0.04], "O8": [5.89, 5.36, 11.11], "O10": [8.1, 1.41, 2.05], "O11": [3.37, 6.17, 8.25], "O12": [8.65, 11.09, 5.45], "O14": [10.5, 10.54, 7.54], "O17": [5.76, 9.72, -0.05], "O19": [3.75, 8.74, 10.87], "O20": [3.75, 10.95, 3.48], "O21": [5.44, 5.12, 2.84], "O22": [-0.73, 11.86, 11.02], "O23": [11.26, 13.21, 6.5], "O24": [1.53, 1.9, 2.81], "O25": [0.05, 7.56, 0.85], "O26": [0.38, 6.74, 4.57], "O27": [1.41, 10.23, 10.47], "O28": [2.25, 7.39, 6.05], "O30": [6.06, 11.89, 4.65], "O31": [4.84, 11.98, 1.07], "O32": [6.69, 11.56, 7.3], "O33": [5.02, 10.49, 9.19], "O34": [4.34, 13.55, 3.34], "O35": [3.93, 4.0, 9.52], "O36": [6.37, 10.4, 2.6], "O37": [5.69, 4.56, 7.49], "O39": [1.96, 9.34, 2.2], "O41": [1.24, 4.36, 4.94], "O42": [3.62, 5.19, 5.86], "O43": [-1.57, 8.5, 5.26], "O44": [10.06, 16.68, 0.24], "O46": [5.07, 12.71, 13.02], "O48": [6.64, 2.6, 3.81], "O50": [3.61, 4.25, 1.54], "O52": [2.5, 8.7, 8.54], "O53": [7.81, 12.16, 13.57], "O54": [3.5, 11.52, 11.06], "O55": [2.73, 13.88, 12.19], "O56": [1.43, 11.49, 12.78], "O58": [2.36, 15.49, 9.21], "O60": [1.25, 11.95, 2.71], "O61": [0.94, 9.97, -0.2], "O63": [6.6, 11.81, 11.1], "O65": [0.08, 7.64, 7.35], "O66": [6.35, 3.1, 1.24], "O67": [7.01, 0.07, 11.05], "O69": [6.84, 13.14, 2.37], "O71": [1.08, 5.24, 7.38], "O72": [2.34, 8.28, -1.09], "O73": [3.1, 6.43, 13.56], "O74": [3.94, 3.06, 4.06], "O76": [1.1, 6.69, 9.76], "O77": [-1.36, 4.69, 5.83], "O79": [-0.75, 3.19, 8.04], "O80": [7.86, 10.15, 9.35], "W83": [6.66, 11.32, 9.22], "W85": [5.34, 3.29, 2.83], "W87": [3.3, 12.37, 12.68], "W88": [1.48, 8.42, 0.67], "W89": [5.18, 3.86, 10.81], "W90": [3.03, 1.44, 3.43], "W93": [2.19, 5.94, 4.93], "W95": [0.28, 10.58, 11.83], "W97": [6.35, 9.02, 1.44], "W98": [1.71, 7.11, 8.25], "W99": [6.88, 13.04, 12.48], "W100": [3.28, 9.99, 9.88], "W103": [5.5, 12.2, 2.76], "W105": [0.05, 4.04, 6.49], "W106": [4.01, 4.56, 7.59], "W108": [7.25, 12.54, 5.81], "H109": [1.39, 4.33, 14.23]}}]}